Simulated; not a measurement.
{"formula": "CuIn5S8", "space_group": "P-42m", "property": "refractive index and optical absorption", "method": {"name": "r²SCAN by independent particles, moved to HSE06's gap, without excitons, local fields, phonons or spin–orbit coupling", "program": "dft", "known_error": "In our tests on 54 crystals with direct gaps over 1.2 eV, it missed the refractive index measured below the gap by 3% on average, while Abbe numbers were about a quarter too high, and absorption near the edge was often only half the measured."}, "notes": ["The onsets share the error of HSE06's gap. In our tests on 80 compounds of Cu or Ag, HSE06 missed the measured gap by 0.35 eV on average, and was usually too narrow.", "The remaining notes are on the crystal's structure and ground state.", "r²SCAN puts Cu's and Ag's filled d levels too high, so such a compound's gap is typically 0.6 to 1.1 eV too narrow, and can close."], "caution": "Some of these results are doubtful; see the notes after them.", "structure": {"cell": {"a": 5.606, "c": 11.099}, "sites": [["Cu", "1a", 0, 0, 0], ["In", "1b", 0.5, 0.5, 0.5], ["In", "4m", 0, 0.5, 0.2366], ["S", "4n", 0.2365, 0.2365, 0.3796], ["S", "4n", 0.2488, 0.2488, 0.8915]], "relaxed_in": "r²SCAN", "starting_structure": "a guess, made by putting other elements into another crystal's structure, and relaxing or resizing it with learned potentials"}, "values": {"refractive_index_at_long_wavelengths": 2.44, "electronic_permittivity": 5.96, "refractive_index_at_589_nm": 2.6, "refractive_index_at_589_nm_by_polarisation": {"across c": 2.54, "along c": 2.72}, "birefringence_at_long_wavelengths": 0.084, "birefringence_at_589_nm": 0.172, "abbe_number": null, "onset_of_direct_absorption_at_1_per_μm_eV": 1.59, "onset_above_band_gap_eV": 0.05, "onset_of_direct_absorption_at_10_per_μm_eV": 2.82, "direct_absorption_at_589_nm_per_μm": 4.1, "efficiency_of_an_ideal_solar_cell_0.5_μm_thick_by_direct_absorption_percent": 29.2}, "ground_state": {"method": "r²SCAN", "program": "dft", "energy_above_hull_meV_per_atom": 38, "magnetic_order": "none"}, "notes_on_the_results": {"notes": ["Every transition is moved up by 0.79 eV, which makes the least direct gap 1.54 eV, as in HSE06. That is also its band gap.", "The transition across r²SCAN's least direct gap, at Γ, is allowed: its Kane energy 2|p|²/m is 1.14 eV, as a mean over polarisations (1.7 across c and 0.00 along c). That is summed over the 2 transitions within about 0.03 eV of the lowest.", "Some polarisation reaches 1 per μm at 1.56 eV, and at 1.66 eV all of them do, a spread of 0.10 eV. By axis, it is first reached at 1.56 eV across c and 1.66 eV along c.", "Up to 9 eV, the mean ε₂, smoothed by 0.1 eV, has a peak of 7.9 at 7.2 eV.", "Light of 589 nm lies above the direct gap, so the index there is the real part of a complex one, which we haven't tested and which can change fast with the wavelength. The mean index rises by 0.0607 from 656 to 486 nm, for an Abbe number of 26.4, which doesn't count, since the crystal absorbs at or near those wavelengths.", "Sunlight (AM1.5G) offers 27.6 mA/cm² above the band gap of 1.54 eV, of which a film 500 nm thick on a mirror, with no reflection at its front, absorbs 25.5. With only the radiative loss of a perfect absorber with that gap, a film's efficiency would be 29.2%. That is as uncertain as the absorption near the edge.", "The shift exceeds the gap that it corrects, so the strength of the absorption near the edge is uncertain.", "The remaining notes are on the crystal's structure and ground state.", "The crystal lies 38 meV per atom above another structure of this formula, one from the Materials Project in space group F-43m."]}, "run_times": {"this_property": ["HSE06 single point with band energies (14 atoms, 75 k-points, bands at 6 k-points): 39 s on 16 vCPUs (AMD EPYC).", "r²SCAN single point with independent-particle optics (14 atoms, 100 k-points, 50-point k-mesh for the optics, 130 bands, k·p interpolation between the k-points): 94 s on 4 vCPUs (Intel Xeon).", "r²SCAN single point with independent-particle optics (14 atoms, 100 k-points, 1 k-point for the optics, 22 empty bands): 46 s on 4 vCPUs (Intel Xeon).", "Together these used 20 vCPU-minutes."]}}